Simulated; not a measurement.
{"formula": "Tl3CoBr5", "space_group": "I4/mcm", "property": "magnetic ground state among collinear orders", "method": {"name": "r²SCAN+U+rVV10 (U = 2.3 eV on Co)", "program": "dft", "known_error": "On oxides and halides with a U in our tests, it told rightly whether a magnet has a net moment or is an antiferromagnet in 158 of 184, missed measured ordered moments by 0.3 μB on average, and gave an order to 10 of 11 that really have none. Its competing phases and elements may have used any of our builds. Put on one zero, their energies agreed within 0.13 meV per atom in nine of ten, but about one magnetic run in fifty ended in another state."}, "notes": ["The moments are spins alone, and a site's is that within a sphere whose radius is about 0.4 of its atom's shortest bond.", "A label such as Br2 counts that element's sites, in the structure's order.", "The values with spin–orbit coupling rest on a further run, with no atom moved and the spins started along c. All the others leave it out.", "In our tests on five chlorides and bromides, the gap in r²SCAN with a U was up to 1.5 eV too narrow.", "With spin–orbit coupling a gap in r²SCAN+U+rVV10 is usually too narrow, so it needn't be nearer the real one than the gap without."], "caution": "Some of these results are doubtful; see the notes after them.", "structure": {"cell": {"a": 8.522, "c": 15.248}, "sites": [["Tl", "4a", 0, 0, 0.25], ["Tl", "8h", 0.1508, 0.6508, 0], ["Co", "4b", 0, 0.5, 0.25], ["Br", "4c", 0, 0, 0], ["Br", "16l", 0.1575, 0.6575, 0.3473]], "relaxed_in": "r²SCAN+U+rVV10 (U = 2.3 eV on Co)", "starting_structure": "a calculated one from the Alexandria database"}, "values": {"magnetic_order": "antiferromagnetic", "kind_of_order_is_decided_in_this_method": true, "net_moment_μB_per_formula_unit": 0.0, "site_moments_μB": {"Co": [2.59, -2.59], "Br2": [0.04, -0.04]}, "with_spin_orbit": {"sizes_of_spin_moments_μB": {"Co": 2.58}}, "without_it_on_the_same_k_points": {"sizes_of_spin_moments_μB": {"Co": 2.59}}, "list_of_orders": [{"order": "the ground state's order (spins opposed in all of the Co–Co pairs at 6.03 Å and all at 7.62 Å)", "energy_meV_per_magnetic_atom": -1.7}, {"order": "spins opposed in all of the Co–Co pairs at 6.03 Å and none at 7.62 Å", "energy_meV_per_magnetic_atom": -1.3}, {"order": "spins opposed in half of the Co–Co pairs at 6.03 Å and all at 7.62 Å", "energy_meV_per_magnetic_atom": -1.0}, {"order": "spins opposed in half of the Co–Co pairs at 6.03 Å and half at 7.62 Å", "energy_meV_per_magnetic_atom": -0.8}, {"order": "parallel spins", "energy_meV_per_magnetic_atom": 0}]}, "ground_state": {"method": "r²SCAN+U+rVV10", "program": "dft", "energy_above_hull_meV_per_atom": 0}, "notes_on_the_results": {"notes": ["By their coarse meshes of k-points, the list's energies can be several meV off.", "Spins are opposed in all of the Co–Co pairs at 6.03 Å and in all at 7.62 Å. The spins form alternating (101) layers, 3.7 Å apart. With its spins parallel, the net moment is 3.00 μB per formula unit, which counts the spin outside the spheres too.", "This is the lowest state found from eight collinear starts. The list's distances and energies, per Co, are from rougher runs with fewer k-points, on the structure relaxed from parallel spins. With the full k-points, and relaxed only where that promised a gain, this state lies 1.6 meV per Co below parallel spins. Relaxing this order promised next to no gain, so its structure is the one to which the parallel start relaxed. The list leaves out further states, from −0.6 up.", "The electrons with a U may settle in several states, and this is the lowest that a search found in this cell."]}}